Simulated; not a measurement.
{"formula": "Nb2VMn5B2", "space_group": "P4/mbm", "property": "a calculation that gave no result", "of": {"calculation": "magnetocrystalline anisotropy", "settings": {"functional": "r2SCAN", "self-consistent": false}}, "method": {"name": "magnetocrystalline anisotropy, for the crystal as relaxed in r²SCAN", "program": "dft"}, "notes": ["The remaining notes are on the crystal's structure and ground state.", "r²SCAN can give a metal moments that are too large, or that the real one lacks, and can choose the wrong order."], "structure": {"cell": {"a": 8.664, "c": 3.138}, "sites": [["Nb", "4g", 0.1709, 0.6709, 0], ["V", "2a", 0, 0, 0], ["Mn", "2c", 0, 0.5, 0.5], ["Mn", "8j", 0.0677, 0.215, 0.5], ["B", "4g", 0.3773, 0.8773, 0]], "relaxed_in": "r²SCAN", "starting_structure": "a calculated one from the Alexandria database"}, "ground_state": {"method": "r²SCAN", "program": "dft", "energy_above_hull_meV_per_atom": 109, "magnetic_order": "ferrimagnetic"}, "notes_on_the_results": {"notes": ["The anisotropy is not settled, since the spins' response to spin–orbit coupling comes out unstable. An unstable response may be the method's fault, or the calculated collinear order may be no minimum."]}, "run_times": {"this_calculation": ["r²SCAN single point with force-theorem magnetic anisotropy, stopped by an error, 3 runs (20 atoms, 162 k-points, spin-polarised): 1.9 to 3.4 min each on 16 vCPUs (Intel Xeon), summing to 7.8 min."]}}